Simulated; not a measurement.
{"formula": "KNaB2Cl8", "space_group": "R-3", "property": "effective masses", "method": {"name": "r²SCAN+rVV10 without spin–orbit coupling or phonons, as the bare bands' conductivity masses, averaged over each edge's carriers at 300 K", "program": "The DFT code and BoltzTraP2 26.3.1", "known_error": "We have no test on bands as narrow as its holes', whose masses depend strongly on the functional, and whose real carriers often hop as small polarons, while in our tests the electrons' masses of 12 semiconductors were 8% off HSE06's."}, "notes": ["A carrier's mass is the harmonic mean over directions.", "The distance to the next band is the least at one k-point, among the states within 0.1 eV of the edge.", "The remaining notes are on the crystal's structure and ground state.", "The gap of a halide in r²SCAN+rVV10 is typically 25 to 35% too narrow, by our tests."], "structure": {"cell": {"a": 6.015, "c": 26.213}, "sites": [["K", "3a", 0, 0, 0], ["Na", "3b", 0, 0, 0.5], ["B", "6c", 0, 0, 0.2542], ["Cl", "6c", 0, 0, 0.3247], ["Cl", "18f", 0.0284, 0.3059, 0.7691]], "relaxed_in": "r²SCAN+rVV10", "starting_structure": "a calculated one from the Alexandria database"}, "values": {"electron_mass_mₑ": 1.4, "electron_masses_by_direction_mₑ": {"in the ab plane": 1.1, "along c": 2.3}, "electron_density_of_states_mass_mₑ": 1.5, "effective_density_of_conduction_states_at_300_K_per_cm3": 4.5e+19, "conduction_bottom_at": "Γ", "distance_to_the_next_conduction_band_eV": 0.01, "hole_mass_mₑ": 6.6, "hole_masses_by_direction_mₑ": {"in the ab plane": 8.3, "along c": 4.6}, "hole_density_of_states_mass_mₑ": 17, "effective_density_of_valence_states_at_300_K_per_cm3": 1.8e+21, "valence_top_at": "Γ", "distance_to_the_next_valence_band_eV": 0.0}, "ground_state": {"method": "r²SCAN+rVV10", "program": "dft", "energy_above_hull_meV_per_atom": 0, "magnetic_order": "none"}, "notes_on_the_results": {"notes": ["Two bands meet at the valence top, to within 5 meV."]}, "run_times": {"this_property": ["r²SCAN+rVV10 single point with band energies (12 atoms, 32 k-points, bands at 35 k-points): 9 s on 4 vCPUs (Intel Xeon).", "r²SCAN+rVV10 single point with band energies, 5 runs (12 atoms, 32 k-points): from 5 s (bands at 47 k-points) to 19 s (bands at 320 k-points) on 16 vCPUs (Intel Xeon), summing to 57 s.", "BoltzTraP2, band interpolation and Boltzmann transport (12 atoms, 10 bands, 580 irreducible k-points): 23 s on 4 vCPUs (Intel Xeon).", "Together these used 17 vCPU-minutes."]}}